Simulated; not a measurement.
{"formula": "CdReO4F", "space_group": "C2/m", "property": "spin–orbit splittings at the band edges", "method": {"name": "r²SCAN with spin–orbit coupling", "program": "dft", "known_error": "In our tests on 11 semiconductors with no atom heavier than tellurium, r²SCAN's split-off energies were typically 5% under the measured ones (in Carrier and Wei, arXiv:cond-mat/0403409), while its gaps are usually too narrow, and its spin splittings have had only one test against measurement (Sakano et al., arXiv:1205.3005)."}, "notes": ["The bands, and so the gap, were made self-consistent with spin–orbit coupling, with no atom moved.", "The crystal has an inversion, which with time reversal keeps every level twofold, so no band's spins are split.", "Coordinates of k are in the reciprocal axes of the conventional cell.", "The remaining notes are on the crystal's structure and ground state.", "The gap in r²SCAN is typically 20 to 30% too narrow, by our tests."], "values": {"r²SCAN_gap_without_the_coupling_eV": 4.12, "r²SCAN_gap_with_the_coupling_eV": 4.08, "valence_top_at": "zone-boundary point k = (0, 0, 0.5)", "conduction_bottom_at": "near k = (0.5, 0, −0.12)", "valence_spin_splitting_meV": 0, "valence_spin_splitting_coefficient_α_eV_Å": 0, "conduction_spin_splitting_meV": 0, "conduction_spin_splitting_coefficient_α_eV_Å": 0}, "structure": {"cell": {"a": 8.977, "b": 7.446, "c": 7.389, "beta": 109.11}, "sites": [["Cd", "4i", 0.1815, 0, 0.156], ["Re", "4i", 0.3552, 0, 0.7245], ["O", "4i", 0.2332, 0, 0.4891], ["O", "4i", 0.4508, 0, 0.2704], ["O", "8j", 0.173, 0.3096, 0.1573], ["F", "4i", 0.0632, 0, 0.8494]], "relaxed_in": "r²SCAN", "starting_structure": "a calculated one from the Alexandria database"}, "ground_state": {"method": "r²SCAN", "program": "dft", "energy_above_hull_meV_per_atom": 53, "magnetic_order": "none"}, "notes_on_the_results": {"notes": ["Without the coupling, neither edge is a threefold level that lies clear of the other bands, so no split-off energy is given."]}, "run_times": {"this_property": ["r²SCAN+SOC single point with band energies (14 atoms, 45 k-points, with a search for the band edges over many further k-points): 17 s on 16 vCPUs (Intel Xeon)."]}}